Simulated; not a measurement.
{"formula": "K2FeF5", "space_group": "C2/m", "property": "orbital make-up of the electronic states", "method": {"name": "r²SCAN+U (U = 2.5 eV on Fe), with Löwdin's projections of the states", "program": "our DFT code", "known_error": "In our tests on eleven compounds of Cr to Ni, VASP's U, which acts on other orbitals than our DFT code's, gave the d states 1 to 9 points more of the valence edge, in one made the lowest empty state another band's, and moved the d states' centre up by up to 0.4 eV and the anion's p down by up to 0.6 in the five where those were compared, while another choice of orbitals often changes a share by 10 to 60% of itself."}, "notes": ["Our DFT code projects the states on free atoms' orbitals, made orthogonal by Löwdin's method, and our own script averages over energy, so counts and shares are approximate.", "A shell's centre is the mean energy of the middle 80% of its filled states, over all its element's atoms, and its marks are the means around their 10% and 90% points. Its count includes its share of the bonds, so a formally empty shell has one too.", "What a shell has below the lowest energy that is counted, as in the 2s bands of N, O and F, is left out, so its count can be short.", "Energies are from the valence-band top, and states are counted down to −12 eV, or −17 for K 3p. A shell may have gaps between its marks, so its centre is a mean and needn't be a level. Weight in a distant band can pull a mark far out, and the centre too.", "The U lowers the filled states of the shell that it acts on and raises the empty ones, so these figures depend on its size.", "The shares of the highest filled and the lowest empty state are means over any states that are degenerate with them. Those within 0.3 eV can differ, since a flatter band nearby can outweigh that state.", "The rest of the states lies in shells that aren't named, such as most elements' outer s, or in no orbital, as between the atoms. Most metals' empty p shells aren't projected on, so their neighbours' counts and shares take in part of that weight.", "The remaining notes are on the crystal's structure and ground state.", "In our tests on five chlorides and bromides, the gap in r²SCAN with a U was up to 1.5 eV too narrow. We have tested no fluoride, whose gap may be several eV too narrow.", "r²SCAN+U can choose the wrong magnetic order, or give one to a crystal that really has none."], "structure": {"cell": {"a": 13.051, "b": 5.716, "c": 7.259, "beta": 118.4}, "sites": [["K", "4i", 0.0276, 0, 0.7542], ["K", "4i", 0.3329, 0, 0.7282], ["Fe", "4i", 0.313, 0, 0.2224], ["F", "4e", 0.25, 0.25, 0], ["F", "4i", 0.1576, 0, 0.1937], ["F", "4i", 0.4438, 0, 0.1708], ["F", "8j", 0.1357, 0.2579, 0.5748]], "relaxed_in": "r²SCAN+U (U = 2.5 eV on Fe)", "starting_structure": "a measured one from the Crystallography Open Database"}, "values": {"filled_shells": {"K 3p": {"electrons_per_atom": 6.0, "centre_eV": -9.95, "lower_mark_eV": -10.1, "upper_mark_eV": -9.8}, "Fe 3d": {"electrons_per_atom": 5.5, "centre_eV": -4.83, "lower_mark_eV": -6.1, "upper_mark_eV": -0.9}, "F 2p": {"electrons_per_atom": 5.7, "centre_eV": -1.84, "lower_mark_eV": -3.8, "upper_mark_eV": -0.8}}, "shares_within_0.3_eV_of_the_valence_band_top_percent": {"F 2p": 73, "Fe 3d": 25, "the rest": 2}, "shares_within_0.3_eV_of_the_conduction_band_bottom_percent": {"Fe 3d": 91, "F 2p": 8, "the rest": 1}, "shares_of_the_highest_filled_state_percent": {"F 2p": 73, "Fe 3d": 25, "the rest": 2}, "shares_of_the_lowest_empty_state_percent": {"Fe 3d": 92, "F 2p": 7, "the rest": 1}}, "ground_state": {"method": "r²SCAN+U", "program": "our DFT code", "energy_above_hull_meV_per_atom": 0, "magnetic_order": "antiferromagnetic"}, "notes_on_the_results": {"notes": ["The highest energy at which K 3p holds most of the states is −9.79 eV, and the next band begins 3.55 eV above that."]}, "run_times": {"this_property": ["Our DFT code, r²SCAN+U single point with density of states (16 atoms, 100 k-points, 1,089-point k-mesh for the density of states, spin-polarised): 2.7 min on 16 vCPUs (AMD EPYC)."]}}